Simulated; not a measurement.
{"formula": "Ni3Pt2", "space_group": "P-1", "property": "magnetic ground state among collinear orders", "method": {"name": "r²SCAN", "program": "dft", "known_error": "On metals of V to Ni other than oxides and halides in our tests, it told rightly whether a magnet has a net moment or is an antiferromagnet in 82 of 96, made strong magnets' net moments 14% too large on average, and gave moments to 13 of 22 that have no magnetic order. Its competing phases and elements may have used one too. Put on one zero, their energies agreed within 0.13 meV per atom in nine of ten, but about one magnetic run in fifty ended in another state."}, "notes": ["The moments are spins alone, and a site's is that within a sphere whose radius is about 0.4 of its atom's shortest bond.", "A label such as Ni1 counts that element's sites, in the structure's order.", "The values with spin–orbit coupling rest on a further run, with no atom moved and the spins started along c. All the others leave it out.", "Moments that are too large can reverse the polarisation's sign, as they do in iron.", "In our tests r²SCAN made most magnetic metals' net moments too large, a few by over half. A weak moment can be several times too large, and even a large one may not be real."], "caution": "Some of these results are doubtful; see the notes after them.", "values": {"magnetic_order": "ferromagnetic", "kind_of_order_is_decided_in_this_method": true, "net_moment_μB_per_formula_unit": 3.24, "magnetisation_T": 0.59, "site_moments_μB": {"Ni1": 0.94, "Ni2": 0.93, "Ni3": 0.95, "Pt1": 0.33, "Pt2": 0.33}, "spin_polarisation_at_fermi_level_percent": -66, "with_spin_orbit": {"sizes_of_spin_moments_μB": {"Ni": 0.91, "Pt": 0.31}, "net_spin_moment_μB_per_formula_unit": 3.12}, "without_it_on_the_same_k_points": {"sizes_of_spin_moments_μB": {"Ni": 0.93, "Pt": 0.33}, "net_spin_moment_μB_per_formula_unit": 3.21}, "list_of_orders": [{"order": "parallel spins", "energy_meV_per_magnetic_atom": 0}, {"order": "spins opposed in none of the Ni1–Ni2 pairs at 2.50 Å, none of the Ni3–Ni3 pairs at 2.52 Å, none of the Ni2–Ni2 pairs at 2.67 Å and all of the Ni1–Ni1 pairs at 2.75 Å (no moment on Pt)", "energy_meV_per_magnetic_atom": 28}, {"order": "spins opposed in none of the Ni1–Ni2 pairs at 2.50 Å, none of the Ni3–Ni3 pairs at 2.52 Å, all of the Ni2–Ni2 pairs at 2.67 Å and none of the Ni1–Ni1 pairs at 2.75 Å (0.2 μB on Pt)", "energy_meV_per_magnetic_atom": 41}, {"order": "spins opposed in all of the Ni1–Ni2 pairs at 2.50 Å, none of the Ni3–Ni3 pairs at 2.52 Å, none of the Ni2–Ni2 pairs at 2.67 Å and all of the Ni1–Ni1 pairs at 2.75 Å (0.1 μB on Pt)", "energy_meV_per_magnetic_atom": 87}]}, "structure": {"cell": {"a": 4.533, "b": 5.306, "c": 5.814, "alpha": 103.12, "beta": 96.97, "gamma": 107.3}, "sites": [["Ni", "2i", 0.1039, 0.4534, 0.2135], ["Ni", "2i", 0.2972, 0.8349, 0.5958], ["Ni", "2i", 0.3041, 0.3597, 0.5976], ["Pt", "2i", 0.1014, 0.9562, 0.2239], ["Pt", "2i", 0.4862, 0.7415, 0.9961]], "relaxed_in": "r²SCAN", "starting_structure": "a calculated one from the Alexandria database"}, "ground_state": {"method": "r²SCAN", "program": "dft", "energy_above_hull_meV_per_atom": 39}, "notes_on_the_results": {"notes": ["By their coarse meshes of k-points, the list's energies can be several meV off.", "The polarisation is averaged over about 0.1 eV, and is negative since it favours the minority spin.", "This is the lowest state found from 34 collinear starts. The list's distances and energies, per Ni, are from rougher runs with fewer k-points, on the structure relaxed from parallel spins. With the two compared states relaxed and with the full k-points, the best other state lies 29 meV per Ni higher. The list leaves out further states, from +57 up."]}}